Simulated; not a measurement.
{"formula": "WTe2", "space_group": "P-6m2", "property": "lattice thermal conductivity", "of": {"temperature_K": 300}, "method": {"name": "harmonic phonons by finite displacements in r²SCAN+rVV10", "program": "Our DFT code for the forces and phonopy 4.13 for the interpolation, with our own scripts for the force constants and sums", "known_error": "In our tests of r²SCAN, 11 of 136 crystals with a measured structure had an imaginary mode, and in 7 crystals whose lowest mode was at 20i to 73i cm⁻¹, VASP's lay within 9 cm⁻¹ of it."}, "notes": ["The values leave out spin–orbit coupling.", "The remaining notes are on the crystal's structure and ground state.", "Without spin–orbit coupling, a narrow gap in r²SCAN+rVV10 of a compound of Sb, Te, Hg or Tl can be too wide as well as too narrow.", "With spin–orbit coupling a gap in r²SCAN+rVV10 is usually too narrow, so it needn't be nearer the real one than the gap without."], "caution": "Some of these results are doubtful; see the notes after them.", "structure": {"cell": {"a": 3.538, "c": 22.061}, "sites": [["W", "1a", 0, 0, 0], ["W", "2h", "1/3", "2/3", 0.3222], ["Te", "2g", 0, 0, 0.2406], ["Te", "2g", 0, 0, 0.4038], ["Te", "2h", "1/3", "2/3", 0.0816]], "relaxed_in": "r²SCAN+rVV10", "starting_structure": "a calculated one from the Alexandria database"}, "values": {"conductivity_W_per_m_K": null}, "ground_state": {"method": "r²SCAN+rVV10", "program": "our DFT code", "energy_above_hull_meV_per_atom": 42, "magnetic_order": "none"}, "notes_on_the_results": {"notes": ["No conductivity was calculated, since the Boltzmann equation needs every phonon to be real.", "There are imaginary modes at 1 of the 4 wavevectors that were calculated. The lowest calculated mode is 7i cm⁻¹ at A. It has 58% of its kinetic energy on Te and 42% on W, and moves the atoms mostly perpendicular to c. So the crystal would probably distort at 0 K, unless zero-point motion prevents it. Heat can make such a structure stable, which harmonic phonons can't show.", "The remaining notes are on the crystal's structure and ground state.", "The crystal lies 42 meV per atom above another structure of this formula, one from the Materials Project in space group Pmn2_1."]}, "run_times": {"this_property": ["Our DFT code, r²SCAN+rVV10 single point (9 atoms, 200 k-points): 20 s on 4 vCPUs (AMD EPYC).", "Our DFT code, r²SCAN+rVV10 single point, 33 runs: from 13 s (9 atoms, 200 k-points) to 62 s (18 atoms, 100 k-points) on 16 vCPUs (AMD EPYC), summing to 16 min.", "Our DFT code, r²SCAN DFPT permittivity and Born charges with their ground state (9 atoms, 162 k-points, 1,936-point k-mesh for the field's response in a reduced basis): 6.2 min on 16 vCPUs (AMD EPYC).", "phonopy, phonon spectrum and thermal properties from given force constants (9 atoms): 2 s on 4 vCPUs (Intel Xeon).", "phonopy, phonon density of states from given force constants (9 atoms): 2 s on 4 vCPUs (Intel Xeon).", "Together these used 5.9 vCPU-hours."]}}